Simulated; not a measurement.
{"subject": "A step of wet etching: the Si–Si bond of SiF₂–Si on an edge of a ten-atom cage cut from silicon and capped with H, as on a (100) face, attacked in water by OH⁻, with 3 further water molecules", "context": "The cluster is a free molecule that stands for one site of silicon, with no lattice to hold it. The etchant is met in TMAH, KOH and ammonia baths. Clusters and etchants are crossed systematically, so this needn't be a workable etch, and one step's rate isn't a film's etch rate.", "cluster_smiles": "F[Si:1]1(F)[SiH]2[SiH2][SiH]3[SiH2][SiH]([SiH2]2)[SiH2][SiH:2]1[SiH2]3", "etchant_smiles": "[OH-:3]", "numbered_atoms": "1 is the centre, 2 leaves it, and 3 or an atom like it attacks. Protons on N, O, S and halogens are free to move, so the names are of the starting forms.", "total_charge": -1, "method": {"search": "A learned potential (OrbMol-v2), with a correction for the solvent that we fitted to DFT, searched at random for the complexes, intermediates and saddles, with protons passing directly or by way of the other molecules. It kept only paths on which the named etchant breaks the named bond, though a water may bind the centre too, and which leave the cluster's other bonds whole. So an attack by another of the molecules, on another bond or on a capping group may be faster. Most of that search ran on a quicker network that we taught to copy the potential, which then refined the lowest. All structures are closed shells, so no path by way of radicals, or of the solid's own electrons and holes, was searched.", "structures_and_vibrations": "B3LYP-D4 in PySCF, in a C-PCM continuum of water with SMD's radii (but at least 2 Å for metals), then converged the lowest candidates, followed each saddle downhill to both its ends by relaxations in short steps, and gave the vibrations, by differences of its forces. Its basis is def2-SVP on H to F, and def2-TZVP on heavier atoms without the main groups' f functions, with diffuse functions on N, chalcogens and halogens. Every structure, vibration and energy here is from DFT or beyond. ", "energies": "Final energies are single points by PySCF, in the def2-TZVPD basis with density fitting, in SMD's continuum of water at 25 °C, with SMD18's radii for Br and I and at least 2 Å for each metal. Elements past Kr have def2's scalar-relativistic core potentials, and there is no other relativity, no spin–orbit coupling and no counterpoise correction. The second continuum is C-PCM, with 1.2 times the van der Waals radii (1.32 Å for H, and at least 2.4 Å for metals) and no surface tensions. The values in a vacuum are on the same structures. There most ions with two or more negative charges don't bind their last electrons, which only the basis holds in. CCSD(T) is a composite estimate of its basis limit in a vacuum, with ωB97M-V's solvation energy added: Hartree–Fock in quadruple zeta, MP2's correlation extrapolated from triple and quadruple zeta (both by PySCF), and Psi4's DLPNO-CCSD(T) less its local MP2 in triple zeta, with its normal cut-offs, but for a tight one on pairs and looser ones on triples. The bases are jun-cc-pV(n+d)Z for H, B to F and Al to Cl, cc-pwCVnZ for the d block, and aug-cc-pwCVnZ less its highest diffuse shell for the heavier p block, with core potentials from Cu on. The d block's outer cores and the heavier p block's d shells are correlated, and other cores are frozen. On 14 small reactions of ours, the local approximation was 0.014 eV (0.6% of their mean size) from canonical CCSD(T) on average, and at most 0.04 eV (3%), and bound every complex a little too weakly.", "charges_and_bond_orders": "Charges, Wiberg's bond orders (both in intrinsic atomic orbitals) and frontier levels are ωB97M-V's in SMD. Atoms are numbered by their lines in that point's own structure, and angles are in degrees.", "free_energies": "A free energy adds to each method's energy the zero-point and thermal terms of a rigid rotor and harmonic oscillator, with Grimme's free-rotor entropy for soft modes, at 1 mol/L. Each state is the lowest arrangement that was found for it, with no symmetry number or entropy of conformers, so values are for one bond. Changes of conformer and of hydrogen bonds, the moves of protons away from an intermediate's centre or within the reactants' and products' complexes, and a metal's uptake of water are all taken to be fast.", "barriers_and_rates": "The barrier is the largest rise in free energy along the path, from the separate reactants, their complex, or any intermediate that is reached before that rise's top. B3LYP-D4, with estimated thermal terms, judges which minima off the path are so reached. But where such a minimum seemed deep enough to raise the barrier, and its way in lay within about 30 kJ/mol of that top, ωB97M-V at 25 °C settles it for all methods. Every method's barrier is along the path that is lowest by ωB97M-V, which needn't be its own lowest. Rates are Eyring's, with no tunnelling or recrossing. The continuum is that of pure water at 25 °C at every temperature, which is a rough stand-in for a hot or concentrated bath, and its own entropy is counted in the energy. Bringing molecules together costs a gas's entropy here, so a barrier from the separate reactants probably grows too fast with temperature, by roughly 15 kJ/mol in 100 K, and these rates give no reliable activation energy."}, "known_errors": "These calculations missed their check against measurements, in every method. On 31 measured rates of molecules in water, ωB97M-V's barriers are 13 kJ/mol (17%) off on average, which is over a hundredfold in rate. It orders 49 of 53 clearly different pairs of molecules' rates rightly, but its differences are about as far off as the measured ones are large. Against 19 etch rates of Si, Ge and their compounds, each taken as one site's barrier, it's 27 kJ/mol (30%) off, and orders only 16 of 21 clear pairs rightly, so it doesn't predict selectivities. Its 22 activation energies are 30 kJ/mol (51%) too low on average. No molecule tested an oxidation, fluoride's attack on Si, or any bond of Si or Ge but Si–O, and nothing tested HfO₂, ZrO₂, a low-k film or any III–V compound but AlN. For Si–Si and Si–H bonds, ωB97M-V's barriers are 4 kJ/mol (5%) off on average against five etch rates of silicon, in baths with no oxidant. Water's own path also runs in such a bath, so a barrier above water's doesn't mean that this etchant slows the step. In our own tests, three new searches in place of the one, with an earlier and less thorough way of following them up, moved 102 barriers by 4 kJ/mol (6%) on average, 13 of them by over 10, and by at most 26. Converging and vibrating the structures again in a triple-zeta basis on every atom moved 21 smaller cases' barriers by 1.2 kJ/mol (1.4%) on average, and by at most 4. The forces leave out the grid's response. Adding it, on a finer grid, moved 34 structures' free energies by 0.3 kJ/mol on average (0.4% of a typical barrier), and by at most 3.", "separate_reactants": {"about": "The zero of every level is the cluster alone at 1 mol/L, and the etchant together with its waters at 1 mol/L, each in the continuum.", "cluster": {"centre": "Si2", "centre's_charge": 1.21, "centre's_neighbours": [{"atoms": "Si2–Si11", "group": "SiH(Si)(Si), which leaves", "length_ang": 2.346, "bond_order": 0.93, "charge": -0.04}, {"atoms": "Si2–F1", "group": "F", "length_ang": 1.63, "bond_order": 0.63, "charge": -0.58, "hydrogen_bonds_accepted": 0, "angle_from_the_leaving_atom": 110}, {"atoms": "Si2–F3", "group": "F", "length_ang": 1.63, "bond_order": 0.63, "charge": -0.58, "hydrogen_bonds_accepted": 0, "angle_from_the_leaving_atom": 110}, {"atoms": "Si2–Si4", "group": "SiH(Si)(Si)", "length_ang": 2.348, "bond_order": 0.93, "charge": -0.04, "angle_from_the_leaving_atom": 115}], "highest_filled_eV": -9.272, "lowest_empty_eV": 0.209}, "etchant_with_its_waters": {"molecules": "OH⁻ + 3 H₂O", "highest_filled_eV": -9.85}}, "mechanism": "associative: the centre takes a new group, and the bond breaks afterwards", "lowest_path_found": [{"point": "the reactants' complex", "molecules": "Si₁₀H₁₄F₂ + OH⁻ + 3 H₂O", "free_energy_at_25_C_kJ_per_mol": {"ωB97M-V": 33.9, "PBE0-D3(BJ)": 35.2, "r²SCAN-D4": 32.9, "LC-ωPBE-D3(BJ)": 37.3, "ωB97M-V in C-PCM": 43.6}, "energy_without_thermal_terms_by_ωB97M-V_kJ_per_mol": -25.8, "centre": "Si2", "centre's_charge": 1.2, "centre's_neighbours": [{"atoms": "Si2–Si11", "group": "SiH(Si)(Si), which leaves", "length_ang": 2.346, "bond_order": 0.94, "charge": -0.03}, {"atoms": "Si2–F1", "group": "F", "length_ang": 1.637, "bond_order": 0.61, "charge": -0.56, "hydrogen_bonds_accepted": 2, "angle_from_the_leaving_atom": 111}, {"atoms": "Si2–F3", "group": "F", "length_ang": 1.629, "bond_order": 0.63, "charge": -0.58, "hydrogen_bonds_accepted": 0, "angle_from_the_leaving_atom": 109}, {"atoms": "Si2–Si4", "group": "SiH(Si)(Si)", "length_ang": 2.346, "bond_order": 0.94, "charge": -0.04, "angle_from_the_leaving_atom": 115}]}, {"point": "held point 1", "what": "No lower saddle was found for this part, in which Si2–O16 forms and H36 moves from O16 to O13. In its place this is the structure relaxed with Si2–O16 held apart, from which DFT falls to the bonded side when it's let go.", "force_left_on_that_bond_eV_per_ang": 0.07, "free_energy_at_25_C_kJ_per_mol": {"ωB97M-V": 38.6, "PBE0-D3(BJ)": 45.7, "r²SCAN-D4": 39.0, "LC-ωPBE-D3(BJ)": 44.1, "ωB97M-V in C-PCM": 43.7}, "energy_without_thermal_terms_by_ωB97M-V_kJ_per_mol": -26.3, "centre": "Si2", "centre's_charge": 1.2, "centre's_neighbours": [{"atoms": "Si2–Si11", "group": "SiH(Si)(Si), which leaves", "length_ang": 2.348, "bond_order": 0.93, "charge": -0.03}, {"atoms": "Si2–F1", "group": "F", "length_ang": 1.627, "bond_order": 0.63, "charge": -0.56, "hydrogen_bonds_accepted": 0, "angle_from_the_leaving_atom": 115}, {"atoms": "Si2–F3", "group": "F", "length_ang": 1.639, "bond_order": 0.61, "charge": -0.59, "hydrogen_bonds_accepted": 0, "angle_from_the_leaving_atom": 105}, {"atoms": "Si2–Si4", "group": "SiH(Si)(Si)", "length_ang": 2.347, "bond_order": 0.93, "charge": -0.02, "angle_from_the_leaving_atom": 115}, {"atoms": "Si2–O16", "group": "OH₂", "length_ang": 3.368, "bond_order": 0, "charge": -0.85, "hydrogen_bonds_accepted": 0, "angle_from_the_leaving_atom": 81}]}, {"point": "intermediate 1", "what": "an adduct", "molecules": "Si₁₀H₁₅OF₂⁻ + 3 H₂O", "free_energy_at_25_C_kJ_per_mol": {"ωB97M-V": -55.5, "PBE0-D3(BJ)": -41.0, "r²SCAN-D4": -45.9, "LC-ωPBE-D3(BJ)": -47.7, "ωB97M-V in C-PCM": -55.5}, "energy_without_thermal_terms_by_ωB97M-V_kJ_per_mol": -134.1, "centre": "Si2", "centre's_charge": 1.23, "centre's_neighbours": [{"atoms": "Si2–Si11", "group": "SiH(Si)(Si), which leaves", "length_ang": 2.364, "bond_order": 0.88, "charge": -0.04}, {"atoms": "Si2–F1", "group": "F", "length_ang": 1.739, "bond_order": 0.46, "charge": -0.66, "hydrogen_bonds_accepted": 0, "angle_from_the_leaving_atom": 92}, {"atoms": "Si2–F3", "group": "F", "length_ang": 1.825, "bond_order": 0.39, "charge": -0.64, "hydrogen_bonds_accepted": 1, "angle_from_the_leaving_atom": 90}, {"atoms": "Si2–Si4", "group": "SiH(Si)(Si)", "length_ang": 2.361, "bond_order": 0.89, "charge": -0.03, "angle_from_the_leaving_atom": 113}, {"atoms": "Si2–O15", "group": "OH", "length_ang": 1.698, "bond_order": 0.7, "charge": -0.87, "hydrogen_bonds_accepted": 1, "angle_from_the_leaving_atom": 124}]}, {"point": "held point 2", "what": "No lower saddle was found for this part, in which Si2–Si11 breaks. In its place this is the structure relaxed with Si2–Si11 held apart, from which DFT falls to the bonded side when it's let go.", "force_left_on_that_bond_eV_per_ang": 0.13, "free_energy_at_25_C_kJ_per_mol": {"ωB97M-V": -43.2, "PBE0-D3(BJ)": -25.9, "r²SCAN-D4": -32.5, "LC-ωPBE-D3(BJ)": -10.3, "ωB97M-V in C-PCM": -48.8}, "energy_without_thermal_terms_by_ωB97M-V_kJ_per_mol": -117.0, "centre": "Si2", "centre's_charge": 1.63, "centre's_neighbours": [{"atoms": "Si2–Si11", "group": "SiH(Si)(Si), which leaves", "length_ang": 3.816, "bond_order": 0.06, "charge": -0.41}, {"atoms": "Si2–F1", "group": "F", "length_ang": 1.621, "bond_order": 0.61, "charge": -0.59, "hydrogen_bonds_accepted": 0, "angle_from_the_leaving_atom": 75}, {"atoms": "Si2–F3", "group": "F", "length_ang": 1.631, "bond_order": 0.6, "charge": -0.59, "hydrogen_bonds_accepted": 0, "angle_from_the_leaving_atom": 174}, {"atoms": "Si2–Si4", "group": "SiH(Si)(Si)", "length_ang": 2.33, "bond_order": 0.92, "charge": -0.06, "angle_from_the_leaving_atom": 73}, {"atoms": "Si2–O15", "group": "OH", "length_ang": 1.62, "bond_order": 0.81, "charge": -0.9, "hydrogen_bonds_accepted": 1, "angle_from_the_leaving_atom": 82}]}, {"point": "intermediate 2", "what": "an intermediate with the bond broken and a new group on the centre", "molecules": "Si₁₀H₁₅OF₂⁻ + 3 H₂O", "free_energy_at_25_C_kJ_per_mol": {"ωB97M-V": -46.8, "PBE0-D3(BJ)": -32.2, "r²SCAN-D4": -40.5, "LC-ωPBE-D3(BJ)": -15.2, "ωB97M-V in C-PCM": -51.0}, "energy_without_thermal_terms_by_ωB97M-V_kJ_per_mol": -121.3, "centre": "Si2", "centre's_charge": 1.63, "centre's_neighbours": [{"atoms": "Si2–Si11", "group": "SiH(Si)(Si), which leaves", "length_ang": 3.907, "bond_order": 0, "charge": -0.37}, {"atoms": "Si2–F1", "group": "F", "length_ang": 1.621, "bond_order": 0.61, "charge": -0.58, "hydrogen_bonds_accepted": 0, "angle_from_the_leaving_atom": 64}, {"atoms": "Si2–F3", "group": "F", "length_ang": 1.628, "bond_order": 0.61, "charge": -0.59, "hydrogen_bonds_accepted": 0, "angle_from_the_leaving_atom": 164}, {"atoms": "Si2–Si4", "group": "SiH(Si)(Si)", "length_ang": 2.331, "bond_order": 0.91, "charge": -0.06, "angle_from_the_leaving_atom": 84}, {"atoms": "Si2–O15", "group": "OH", "length_ang": 1.619, "bond_order": 0.81, "charge": -0.9, "hydrogen_bonds_accepted": 1, "angle_from_the_leaving_atom": 81}], "imaginary_modes_counted_as_real_per_cm": ["12i"]}, {"point": "saddle 1", "what": "Between the two ends of its descents, H31 moves from O16 to Si11.", "unstable_mode_per_cm": "714i", "that_mode_mostly_changes": ["O16–H31", "Si11–H31"], "free_energy_at_25_C_kJ_per_mol": {"ωB97M-V": -34.0, "PBE0-D3(BJ)": -27.8, "r²SCAN-D4": -40.8, "LC-ωPBE-D3(BJ)": -12.6, "ωB97M-V in C-PCM": -39.9}, "energy_without_thermal_terms_by_ωB97M-V_kJ_per_mol": -92.4, "centre": "Si2", "centre's_charge": 1.65, "centre's_neighbours": [{"atoms": "Si2–Si11", "group": "SiH(Si)(Si), which leaves", "length_ang": 4.159, "bond_order": 0, "charge": -0.24}, {"atoms": "Si2–F1", "group": "F", "length_ang": 1.625, "bond_order": 0.61, "charge": -0.59, "hydrogen_bonds_accepted": 0, "angle_from_the_leaving_atom": 108}, {"atoms": "Si2–F3", "group": "F", "length_ang": 1.625, "bond_order": 0.62, "charge": -0.59, "hydrogen_bonds_accepted": 0, "angle_from_the_leaving_atom": 141}, {"atoms": "Si2–Si4", "group": "SiH(Si)(Si)", "length_ang": 2.329, "bond_order": 0.9, "charge": -0.08, "angle_from_the_leaving_atom": 83}, {"atoms": "Si2–O16", "group": "OH", "length_ang": 1.604, "bond_order": 0.85, "charge": -0.94, "hydrogen_bonds_accepted": 2, "angle_from_the_leaving_atom": 39}], "other_changing_bonds": [{"atoms": "Si11–H31", "length_ang": 1.88, "bond_order": 0.48}, {"atoms": "O16–H31", "length_ang": 1.198, "bond_order": 0.42}]}, {"point": "the products' complex", "molecules": "Si₁₀H₁₇O₂F₂⁻ + 2 H₂O", "free_energy_at_25_C_kJ_per_mol": {"ωB97M-V": -156.2, "PBE0-D3(BJ)": -117.8, "r²SCAN-D4": -139.7, "LC-ωPBE-D3(BJ)": -133.4, "ωB97M-V in C-PCM": -159.7}, "energy_without_thermal_terms_by_ωB97M-V_kJ_per_mol": -233.5, "centre": "Si2", "centre's_charge": 1.62, "centre's_neighbours": [{"atoms": "Si2–Si11", "group": "SiH₂(Si)(Si), which leaves", "length_ang": 4.672, "bond_order": 0, "charge": 0.23}, {"atoms": "Si2–F1", "group": "F", "length_ang": 1.777, "bond_order": 0.42, "charge": -0.64, "hydrogen_bonds_accepted": 0}, {"atoms": "Si2–F3", "group": "F", "length_ang": 1.708, "bond_order": 0.49, "charge": -0.65, "hydrogen_bonds_accepted": 0}, {"atoms": "Si2–Si4", "group": "SiH(Si)(Si)", "length_ang": 2.34, "bond_order": 0.85, "charge": -0.05}, {"atoms": "Si2–O13", "group": "OH", "length_ang": 1.69, "bond_order": 0.68, "charge": -0.87, "hydrogen_bonds_accepted": 1}, {"atoms": "Si2–O15", "group": "OH", "length_ang": 1.687, "bond_order": 0.69, "charge": -0.88, "hydrogen_bonds_accepted": 1}]}], "barrier": {"at_25_C_kJ_per_mol": {"ωB97M-V": 38.6, "PBE0-D3(BJ)": 45.7, "r²SCAN-D4": 39.0, "LC-ωPBE-D3(BJ)": 44.1, "ωB97M-V in C-PCM": 43.7}, "range_over_the_methods_kJ_per_mol": 7.1, "that_range_as_percent_of_ωB97M-V's_barrier": 18, "by_ωB97M-V_it_runs": "from the separate reactants to held point 1", "its_parts_by_ωB97M-V_kJ_per_mol": {"energy_in_a_vacuum": -64.7, "the_continuum": 38.4, "zero_point_energy": 7.5, "thermal_enthalpy": -0.5, "minus_T_times_entropy": 57.9}, "the_same_rise_by_the_structures'_B3LYP-D4_kJ_per_mol": 42.7}, "rates": [{"celsius": 25, "barrier_by_ωB97M-V_kJ_per_mol": 38.6, "log10_of_the_rate_per_second_with_1_mol_per_L_of_etchant": {"ωB97M-V": 6.0, "PBE0-D3(BJ)": 4.8, "r²SCAN-D4": 6.0, "LC-ωPBE-D3(BJ)": 5.1, "ωB97M-V in C-PCM": 5.1}, "log10_of_the_dilute_rate_constant_from_the_separate_reactants_by_ωB97M-V_L_per_mol_s": 6.0}, {"celsius": 80, "barrier_by_ωB97M-V_kJ_per_mol": 49.4, "log10_of_the_rate_per_second_with_1_mol_per_L_of_etchant": {"ωB97M-V": 5.6, "PBE0-D3(BJ)": 4.5, "r²SCAN-D4": 5.5, "LC-ωPBE-D3(BJ)": 4.8, "ωB97M-V in C-PCM": 4.8}}], "net_reaction": {"about": "That bond's reaction with the neutral reagent, between separate molecules in the continuum with no explicit water, each at 1 mol/L but for water, which is pure. Against eight measured equilibria, ωB97M-V's net reactions are 28 kJ/mol (109%) too favourable for the four in which HF replaces a borate's OH, and 6 (47%) off on average for the rest.", "smiles": "F[Si]1(F)[SiH]2[SiH2][SiH]3[SiH2][SiH]([SiH2]2)[SiH2][SiH]1[SiH2]3 + O >> O[Si](F)(F)[SiH]1[SiH2][SiH]2[SiH2][SiH2][SiH2][SiH]([SiH2]2)[SiH2]1", "free_energy_at_25_C_kJ_per_mol": {"ωB97M-V": -83.0, "PBE0-D3(BJ)": -61.2, "r²SCAN-D4": -75.7, "LC-ωPBE-D3(BJ)": -68.6, "CCSD(T)": -74.5, "ωB97M-V in C-PCM": -85.5}, "energy_without_thermal_terms_by_ωB97M-V_kJ_per_mol": -106.7}, "other_saddles_or_held_points": {"about": "These are the structures' own B3LYP-D4 energies, with no thermal terms, above the reactants' complex. None is on the paths above.", "list": [{"between": ["intermediate 1", "an adduct"], "is_a_saddle": true, "energy_kJ_per_mol": -8.1, "changing_bonds_ang": ["O–H 1.05", "O–H 1.31", "O–H 1.47", "O–H 1.14"]}]}, "starts_in_the_search": 8613, "doubts": ["Some of these results are doubtful; see the notes after them."], "series": ["A bond on an edge of a ten-atom cage cut from silicon and capped with H, as on a (100) face, in which what changes is the centre's groups", "Si–Si bonds of a centre with F in cages cut from silicon, in which what changes is the site", "SiF₂–Si on an edge of a ten-atom cage cut from silicon and capped with H, as on a (100) face with each etchant"], "structures_ang": {"the separate cluster": ["F -0.947 2.317 -2.902", "Si 0.099 1.956 -1.706", "F 1.223 3.128 -1.841", "Si 1.082 -0.136 -2.120", "Si -0.638 -1.732 -2.007", "Si -1.687 -1.630 0.091", "Si -0.101 -2.027 1.776", "Si 1.587 -0.398 1.684", "Si 2.649 -0.502 -0.408", "Si 0.638 1.725 2.015", "Si -0.984 2.141 0.367", "Si -2.651 0.487 0.412", "H 1.729 -0.119 -3.462", "H -0.054 -3.086 -2.210", "H -1.624 -1.478 -3.092", "H -2.758 -2.667 0.150", "H 0.496 -3.379 1.594", "H -0.765 -1.987 3.108", "H 2.594 -0.653 2.754", "H 3.726 0.521 -0.493", "H 3.261 -1.846 -0.592", "H 1.689 2.777 1.952", "H -0.007 1.783 3.355", "H -1.562 3.508 0.496", "H -3.341 0.531 1.730", "H -3.653 0.766 -0.652"], "the reactants' complex": ["F -2.827 0.186 0.644", "Si -1.603 -0.603 1.392", "F -2.366 -1.303 2.650", "Si -0.739 -2.275 -0.007", "Si 0.748 -3.490 1.348", "Si 2.407 -2.059 2.193", "Si 3.560 -1.077 0.399", "Si 2.076 0.182 -0.915", "Si 0.425 -1.250 -1.771", "Si 1.149 1.874 0.421", "Si -0.025 0.923 2.219", "Si 1.448 -0.372 3.516", "O 0.057 2.531 -3.499", "O -2.792 3.062 -0.339", "O -2.425 2.192 -2.788", "O -3.560 -0.118 -2.293", "H -1.858 -3.129 -0.495", "H -0.005 -4.127 2.462", "H 1.383 -4.564 0.536", "H 3.353 -2.852 3.030", "H 4.640 -0.196 0.922", "H 4.190 -2.142 -0.430", "H 2.820 0.805 -2.047", "H 1.079 -2.321 -2.572", "H -0.522 -0.517 -2.647", "H 0.257 2.755 -0.375", "H 2.249 2.704 0.985", "H -0.720 1.951 3.042", "H 2.521 0.508 4.055", "H 0.709 -0.969 4.661", "H 0.467 3.008 -2.763", "H -2.910 2.251 0.177", "H -2.653 2.735 -1.291", "H -2.997 2.712 -3.370", "H -0.915 2.409 -3.218", "H -3.498 -0.195 -1.329", "H -3.123 0.775 -2.500"], "held point 1": ["F 1.482 2.418 -1.305", "Si 0.318 1.978 -0.256", "F -0.603 3.334 -0.242", "Si 1.097 1.722 1.944", "Si -0.855 2.065 3.212", "Si -2.489 0.495 2.590", "Si -1.646 -1.648 3.046", "Si 0.276 -2.025 1.750", "Si 1.890 -0.442 2.376", "Si -0.368 -1.898 -0.503", "Si -1.105 0.269 -1.010", "Si -3.024 0.642 0.304", "O 1.890 -0.443 -3.560", "O -0.121 -1.874 -4.400", "O 1.023 1.926 -4.235", "O 2.648 -0.320 -1.051", "H 2.117 2.767 2.241", "H -1.354 3.451 3.002", "H -0.548 1.895 4.659", "H -3.722 0.734 3.395", "H -2.676 -2.675 2.727", "H -1.317 -1.757 4.495", "H 0.800 -3.394 2.032", "H 3.204 -0.688 1.731", "H 2.081 -0.547 3.850", "H 0.688 -2.396 -1.415", "H -1.557 -2.784 -0.665", "H -1.419 0.456 -2.452", "H -3.602 1.979 0.001", "H -4.050 -0.390 -0.011", "H 2.667 -0.652 -4.098", "H -0.117 -2.691 -3.882", "H 0.680 -1.343 -4.059", "H 1.374 1.005 -3.980", "H 2.835 -1.229 -0.781", "H 2.359 -0.391 -2.021", "H 1.143 2.451 -3.430"], "intermediate 1": ["F 1.038 -1.762 -1.772", "Si -0.421 -0.999 -1.210", "F -1.997 -0.209 -0.738", "Si -0.642 -2.485 0.611", "Si 1.503 -3.074 1.356", "Si 2.707 -1.133 1.912", "Si 1.575 -0.046 3.658", "Si -0.576 0.569 2.944", "Si -1.734 -1.395 2.379", "Si -0.343 2.053 1.137", "Si 0.744 0.978 -0.642", "Si 2.881 0.371 0.115", "O -1.088 2.734 -3.865", "O -0.050 0.290 -4.797", "O -1.107 -1.305 -2.733", "O -2.938 1.983 -1.976", "H -1.398 -3.727 0.258", "H 2.241 -3.846 0.317", "H 1.442 -3.935 2.574", "H 4.074 -1.511 2.382", "H 2.337 1.164 4.082", "H 1.480 -0.947 4.843", "H -1.279 1.257 4.069", "H -1.777 -2.256 3.598", "H -3.146 -1.073 2.029", "H -1.679 2.573 0.733", "H 0.446 3.224 1.621", "H 0.896 1.938 -1.777", "H 3.687 -0.240 -0.979", "H 3.643 1.560 0.601", "H -1.742 2.477 -3.168", "H -2.998 2.667 -1.291", "H -0.375 -0.332 -4.112", "H -0.350 3.125 -3.372", "H -0.401 1.160 -4.503", "H -2.615 1.184 -1.499", "H -2.036 -1.036 -2.785"], "held point 2": ["F -0.098 -0.559 3.316", "Si -1.453 -0.378 2.444", "F -2.554 -0.882 3.537", "Si -1.593 -1.821 0.619", "Si 0.250 -3.285 0.545", "Si 1.784 -2.935 -1.197", "Si 0.587 -2.530 -3.172", "Si -0.538 -0.482 -2.975", "Si -2.228 -0.733 -1.368", "Si 0.884 1.188 -2.147", "Si 1.383 0.522 0.055", "Si 3.025 -1.045 -0.573", "O -1.592 2.930 0.363", "O -0.085 2.973 3.737", "O -1.762 1.206 2.307", "O 0.794 3.913 1.286", "H -2.768 -2.683 0.981", "H -0.326 -4.659 0.449", "H 0.950 -3.214 1.859", "H 2.580 -4.192 -1.355", "H 1.531 -2.474 -4.327", "H -0.372 -3.638 -3.454", "H -1.201 -0.156 -4.276", "H -2.802 0.596 -1.014", "H -3.350 -1.543 -1.928", "H 1.971 1.432 -3.153", "H 0.056 2.440 -2.186", "H 2.313 1.686 0.414", "H 3.868 -1.492 0.583", "H 4.013 -0.744 -1.663", "H -1.503 2.607 -0.547", "H -0.746 2.352 3.360", "H 0.563 3.641 2.207", "H -0.719 3.345 0.580", "H -1.685 1.762 1.468", "H -0.606 3.618 4.240", "H 1.429 3.236 0.988"], "intermediate 2": ["F 1.564 2.439 0.212", "Si 1.578 1.462 1.506", "F 2.841 2.088 2.321", "Si 2.143 -0.739 0.987", "Si 0.424 -2.316 1.284", "Si -0.769 -2.958 -0.636", "Si 0.701 -3.174 -2.448", "Si 1.675 -1.087 -2.892", "Si 3.174 -0.734 -1.126", "Si 0.057 0.616 -2.957", "Si -1.315 0.887 -1.056", "Si -2.307 -1.256 -1.117", "O -3.113 2.719 1.138", "O -2.042 0.732 2.702", "O 0.315 1.810 2.457", "O -1.008 4.283 2.120", "H 3.207 -1.050 1.992", "H -0.514 -1.795 2.319", "H 1.089 -3.513 1.879", "H -1.365 -4.298 -0.329", "H 1.759 -4.191 -2.177", "H -0.062 -3.655 -3.637", "H 2.500 -1.188 -4.138", "H 3.917 0.550 -1.275", "H 4.192 -1.825 -1.114", "H 0.828 1.861 -3.280", "H -0.765 0.364 -4.184", "H -0.265 0.471 -0.033", "H -2.962 -1.581 -2.424", "H -3.405 -1.398 -0.105", "H -2.173 -0.129 2.275", "H -2.558 1.380 2.157", "H -0.553 1.294 2.499", "H -2.447 3.369 1.465", "H -2.705 2.361 0.311", "H -0.462 3.495 2.328", "H -1.174 4.706 2.977"], "saddle 1": ["F 3.627 1.306 -0.690", "Si 2.535 0.150 -1.027", "F 3.284 -0.679 -2.207", "Si 2.257 -1.238 0.821", "Si 2.153 0.007 2.817", "Si -0.002 0.496 3.603", "Si -1.260 -1.482 3.546", "Si -1.603 -2.093 1.308", "Si 0.474 -2.720 0.409", "Si -2.624 -0.323 0.149", "Si -1.220 1.561 0.067", "Si -1.058 2.165 2.334", "O -0.476 -0.699 -3.292", "O -0.970 1.306 -5.107", "O 1.022 2.741 -3.689", "O 1.213 0.808 -1.652", "H 3.514 -2.043 0.874", "H 2.856 -0.809 3.849", "H 2.947 1.255 2.630", "H 0.159 0.934 5.023", "H -0.560 -2.569 4.289", "H -2.575 -1.262 4.215", "H -2.459 -3.318 1.263", "H 0.860 -4.027 1.015", "H 0.377 -2.931 -1.063", "H -3.972 -0.141 0.774", "H -2.897 -0.834 -1.233", "H -2.144 2.628 -0.479", "H -2.363 2.439 3.013", "H -0.250 3.411 2.512", "H 0.316 1.144 -0.932", "H -0.687 0.995 -5.980", "H -0.848 0.529 -4.507", "H 0.340 2.316 -4.253", "H 1.153 2.094 -2.963", "H 0.132 -0.211 -2.691", "H -1.250 -0.907 -2.746"], "the products' complex": ["F -0.102 0.022 0.478", "Si -1.797 -0.504 0.392", "F -3.423 -1.018 0.313", "Si -1.522 -0.373 -1.928", "Si -0.921 1.822 -2.494", "Si 1.185 2.465 -1.679", "Si 2.806 0.985 -2.499", "Si 2.321 -1.178 -1.742", "Si 0.214 -1.819 -2.556", "Si 2.549 -1.260 0.597", "Si 2.490 0.815 1.698", "Si 1.342 2.585 0.664", "O -1.401 -1.911 1.240", "O -3.658 0.139 3.654", "O -2.265 0.835 1.305", "O -2.920 -2.581 3.421", "H -2.731 -0.736 -2.729", "H -0.885 1.990 -3.977", "H -1.948 2.777 -1.984", "H 1.477 3.828 -2.218", "H 2.819 1.014 -3.989", "H 4.160 1.399 -2.030", "H 3.329 -2.117 -2.322", "H 0.326 -1.891 -4.043", "H -0.085 -3.204 -2.087", "H 1.554 -2.191 1.197", "H 3.884 -1.871 0.875", "H 1.910 0.610 3.056", "H -0.004 2.755 1.277", "H 2.087 3.842 0.979", "H -1.528 1.422 1.533", "H -3.206 0.453 2.841", "H -3.648 -3.146 3.123", "H -0.459 -1.981 1.459", "H -2.384 -2.406 2.609", "H 3.902 1.254 1.909", "H -3.470 -0.825 3.656"]}, "notes_on_the_results": {"doubts": ["The highest point of the climb is held point 1, and no saddle, so the barrier is only a rough one."]}, "run_times": ["search by a learned potential (OrbMol-v2) plus a model of solvation (37 atoms): 1,246 s on 32 vCPUs (AMD EPYC).", "convergence of saddles, with the descents to their ends, by B3LYP-D4 in C-PCM water, in PySCF, 5 runs (37 atoms): 1,386 to 2,615 s each on 32 vCPUs (AMD EPYC).", "relaxation of the lowest candidates by B3LYP-D4 in C-PCM water, in PySCF, 4 runs (37 atoms): 973 to 1,506 s each on 32 vCPUs (AMD EPYC, Intel Xeon).", "vibrations by B3LYP-D4 in C-PCM water, in PySCF, 16 runs (26 to 37 atoms): 917 to 2,143 s each on 32 vCPUs (AMD EPYC, Intel Xeon).", "search by a learned potential (OrbMol-v2) plus a model of solvation, 3 runs (11 to 29 atoms): 50 to 299 s each on 16 vCPUs (AMD EPYC, Intel Xeon).", "relaxation of the lowest candidates by B3LYP-D4 in C-PCM water, in PySCF, 2 runs (26 to 29 atoms): 85 to 748 s each on 16 vCPUs (AMD EPYC).", "relaxation of the lowest candidates by B3LYP-D4 in C-PCM water, in PySCF, 2 runs (3 to 11 atoms): 17 to 108 s each on 4 vCPUs (AMD EPYC).", "vibrations by B3LYP-D4 in C-PCM water, in PySCF, 2 runs (3 to 11 atoms): 7 to 101 s each on 4 vCPUs (AMD EPYC).", "search by a learned potential (OrbMol-v2) plus a model of solvation (3 atoms): 10 s on 4 vCPUs (AMD EPYC).", "def2-TZVPD single points in PySCF, in four functionals in SMD water, and in ωB97M-V also in C-PCM and a vacuum, 7 runs (37 atoms): 775 to 1,137 s each on 16 vCPUs (AMD EPYC).", "def2-TZVPD single points in PySCF, in four functionals in SMD water, and in ωB97M-V also in C-PCM and a vacuum, 2 runs (26 to 29 atoms): 649 to 900 s each on 8 vCPUs (AMD EPYC).", "def2-TZVPD single points in PySCF, in four functionals in SMD water, and in ωB97M-V also in C-PCM and a vacuum, 2 runs (3 to 11 atoms): 18 to 74 s each on 4 vCPUs (AMD EPYC)."]}